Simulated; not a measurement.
{"formula": "Ba3Mg2Sb4", "space_group": "C2/m", "property": "optical response and colour of a metal", "method": {"name": "r²SCAN+rVV10", "program": "dft", "known_error": "In our tests on 21 metals, its reflectance near 633 nm missed the measured one by 4 percentage points in the median, but by 19 to 28 in copper, TiN and AuAl₂, and in an earlier test by 38 in VN."}, "notes": ["The spectrum is that of independent particles, without local fields or spin–orbit coupling. The free electrons' damping isn't calculated, but taken as 0.1 eV. The transitions between bands are smeared by 0.1 eV, and their lifetimes, which would smooth peaks and dips, are left out.", "A reflectance is a flat surface's at normal incidence, and the colour is that of its mirror reflection in daylight. They and ε are means over polarisations. The film is free-standing and has that mean ε, and the sunlight is AM1.5G. The sphere is far smaller than the wavelength, and a value for a range is a mean over photon energy."], "caution": "Some of these results are doubtful; see the notes after them.", "values": {"unscreened_plasma_energy_of_free_electrons_eV": null, "polarisation_of_plasmon_and_onset": "none, as they are those of the mean ε", "lowest_plasmon_eV": null, "interband_onset_eV": null, "reflectance_percent": {"450 nm": 40, "550 nm": 36, "633 nm": 36, "650 nm": 35}, "permittivity_at_633_nm": {"ε1": 15, "ε2": 4.7}, "interband_ε2": {"0.5 eV": 0.95, "0.75 eV": 0.76, "1 eV": 0.91, "1.25 eV": 1.2, "1.5 eV": 1.8, "2 eV": 5.2, "3 eV": 13, "5 eV": 7.7}, "colour_CIELAB": {"L*": 67, "a*": 0, "b*": -4, "C*": 4}, "sunlight_absorbed_by_an_opaque_piece_percent": 67, "daylight_through_a_10_nm_film_percent": 42, "width_of_hyperbolic_range_eV": 0.01, "absorption_of_a_small_sphere_in_water_um2_per_um3": {"400 to 700 nm": 6.6, "700 to 1350 nm": 0.99}, "mean_interband_ε2_from_800_to_2500_nm": 1.1}, "structure": {"cell": {"a": 18.062, "b": 4.847, "c": 7.8, "beta": 112.28}, "sites": [["Ba", "2a", 0, 0, 0], ["Ba", "4i", 0.1403, 0, 0.5727], ["Mg", "4i", 0.3234, 0, 0.024], ["Sb", "4i", 0.2076, 0, 0.1935], ["Sb", "4i", 0.4892, 0, 0.3102]], "relaxed_in": "r²SCAN+rVV10", "starting_structure": "a calculated one from the Open Quantum Materials Database"}, "ground_state": {"method": "r²SCAN+rVV10", "program": "dft", "energy_above_hull_meV_per_atom": 0, "magnetic_order": "none"}, "notes_on_the_results": {"notes": ["In this method it is a semimetal, whose few free carriers depend on how the Fermi level is smeared. Their plasma energy comes out about 0.9 eV (1.2 along c, 0.9 along b and 0.2 perpendicular to the bc plane), which is too rough to count as a value, and the plasmon gets none either.", "Up to 8 eV, the mean ε₂ of the transitions between bands has a local peak of 16 at 3.7 eV. It is already over 1 at 0.3 eV, the lowest energy that is looked at, so no onset is given. But it falls under 1 higher up. Counting only energies below 5 eV, it stays there longest from 0.49 eV, and that stretch ends at 1.05 eV.", "At 633 nm, depending on the polarisation, the reflectance runs from 33 to 38%, a contrast of 4 points by the unrounded values.", "The absorption of a small sphere of it in water has no strong, clear peak between 0.5 and 5 eV, but rises to 67 μm² per μm³ by 5 eV. The sphere's plasmon needs ε₁ near −3.5 and a small ε₂.", "From 3.75 eV to 4.68 eV, ε₁ is negative for one polarisation and positive for another, and that is the widest of several such stretches. But to count as hyperbolic it has to be larger in size than ε₂ in both, and no such range is 0.05 eV wide. Within that stretch it comes nearest at 3.88 eV, where ε is −3.0 + 17i at 32° from c and 2.2 + 13i at 10° from a.", "The remaining notes are on the crystal's structure and ground state.", "The ground state's bands, in r²SCAN+rVV10, touch or overlap only slightly, and that functional can close a real gap."]}, "run_times": {"this_property": ["r²SCAN+rVV10 single point with independent-particle optics (9 atoms, 192 k-points, 99 empty bands): 28 min on 16 vCPUs (AMD EPYC)."]}}